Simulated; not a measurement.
{"formula": "Zr3Al", "space_group": "Pm-3m", "property": "the elastic constants, and the bulk, shear and Young's moduli, in HSE06+D3", "method": {"name": "small strains in HSE06, starting from the crystal as relaxed in HSE06+D3", "program": "dft", "run_in": "HSE06+D3", "as_run": ["The DFT code strained the relaxed crystal in HSE06+D3. Its stresses are corrected for a coarse k-mesh by runs of r²SCAN+rVV10. r²SCAN has next to no gap there, so that correction is rough."], "in_general": "The crystal is relaxed in HSE06, with D3 dispersion if its ground state is in HSE06+D3 or has layers, chains or molecules, and strained slightly along each independent direction, in its magnetic order. Each cell's atoms are relaxed on a coarse k-mesh, and r²SCAN's change of stress on a fine one corrects for that, except in magnetic, correlated or nearly gapless insulators. The moduli are Hill's means at 0 K. The DFT code relaxes the crystal and each strained cell's atoms, and gives the stresses. Our own scripts combine them and fit the constants.", "caveats": ["Those differ slightly, which adds to the error of any difference between the runs, and can by itself fail a check."]}, "caution": "Some of these results are doubtful; see the notes after them.", "structure": {"cell": {"a": 4.287}, "sites": [["Zr", "3c", 0, 0.5, 0.5], ["Al", "1a", 0, 0, 0]], "relaxed_in": "HSE06+D3", "starting_structure": "a calculated one from the Materials Project"}, "values": {"bulk_modulus_in_HSE06+D3_in_GPa": 114, "shear_modulus_in_HSE06+D3_in_GPa": 71, "Young's_modulus_in_HSE06+D3_in_GPa": 177}, "notes_on_the_results": {"notes": ["The DFT code strained the relaxed crystal in HSE06+D3. Its stresses are corrected for a coarse k-mesh by runs of r²SCAN+rVV10. r²SCAN has next to no gap there, so that correction is rough.", "Elastic constants in GPa (atoms relaxed under strains of about 2%): C₁₁ = 177, C₁₂ = 82.1, C₄₄ = 93.5.", "A polycrystal, by Hill's mean: bulk modulus 114 GPa, shear modulus 71.3 GPa, Young's modulus 177 GPa, Poisson's ratio 0.24.", "With 500 k-points on the coarse mesh in place of 343, the bulk and shear moduli are 114 and 71.1 GPa, and single strains' stiffnesses move by up to 1%.", "Held at the hybrid's lattice and not its own, and with its atoms relaxed, r²SCAN+rVV10 gives a bulk modulus of 126 GPa and a shear modulus of 67.3 GPa."], "on_the_method": {"caveats": ["With 500 k-points on the coarse mesh in place of 343, the bulk and shear moduli are 114 and 71.1 GPa, and single strains' stiffnesses move by up to 1%."]}}, "run_times": {"this_calculation": ["r²SCAN+rVV10 relaxation in a fixed cell for the elastic constants, 3 runs (4 atoms, 17×17×17 k-mesh, 1 step): 8 to 20 s each on 16 vCPUs, summing to 36 s.", "HSE06+D3 relaxation in a fixed cell for the elastic constants, 2 runs (4 atoms, 7×7×7 k-mesh, 1 step): 87 s to 1.7 min each on 16 vCPUs (Intel Xeon).", "r²SCAN+rVV10 single point for the elastic constants, 4 runs (4 atoms): from 8 s (7×7×7 k-mesh) to 11 s (500 k-points) on 4 vCPUs (AMD EPYC), summing to 38 s.", "r²SCAN+rVV10 single point for the elastic constants, 2 runs (4 atoms, 17×17×17 k-mesh): 10 to 17 s each on 16 vCPUs (Intel Xeon).", "HSE06+D3 single point for the elastic constants, 2 runs (4 atoms, 500 k-points): 54 to 93 s each on 16 vCPUs.", "Together these used 1.8 vCPU-hours."]}}